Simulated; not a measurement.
{"formula": "MgGa", "space_group": "I4_1/a", "property": "vacancy", "of": {"defect": "Mg vacancy", "charge": 0}, "method": {"name": "r²SCAN supercell, relaxed in a fixed cell", "program": "dft", "known_error": "In 25 pure metals the vacancy's energy was 0.3 eV from the measured one on average and up to 1.1 eV off; no alloy or metallic compound was checked, and of magnetic compounds only two oxides, whose O vacancies were 0.3 and 0.9 eV too high."}, "notes": ["It is in a supercell of 48 atoms that repeats every 10.5 Å.", "Its cell was run without spin, so no moment was looked for.", "In the compound the chemical potential of Mg is at most its element's, and wherever it is lower, the vacancy costs less by as much.", "The remaining notes are on the crystal's structure and ground state.", "A real form can lie above another if it is made at high pressure or temperature. DFT can also misrank two forms, as r²SCAN puts rutile above anatase, and hcp Co above bcc."], "caution": "Some of these results are doubtful; see the notes after them.", "structure": {"origin_choice": 2, "cell": {"a": 10.531, "c": 5.474}, "sites": [["Mg", "16f", 0.072, 0.1188, 0.3917], ["Ga", "16f", 0.1085, 0.0514, 0.881]], "relaxed_in": "r²SCAN", "starting_structure": "a calculated one from the Materials Project"}, "values": {"formation_energy_with_its_atom_put_in_its_element_eV": 0.92, "the_same_with_no_atom_moved_eV": 1.05, "element_as": "hcp Mg (space group P6_3/mmc)", "change_of_net_moment_muB": null}, "ground_state": {"method": "r²SCAN", "program": "dft", "energy_above_hull_meV_per_atom": 8, "magnetic_order": "none"}, "notes_on_the_results": {"notes": ["The energy with no atom moved is rough, since it adds the gain by relaxing as found on the relaxation's coarser k-points.", "Relaxing moves the nearest atoms: 7 Ga by between 0.17 Å inwards and 0.01 Å outwards; 2 Mg by 0.18 Å inwards on average.", "The final run's finer k-points lowered the vacancy's energy by 0.10 eV, which is included. A learned potential (PET-OMat) gave DFT its first guess, and found no other low minimum by pushing the atoms around this vacancy.", "The remaining notes are on the crystal's structure and ground state.", "The crystal lies 8 meV per atom above another structure of this formula, one built by analogy with a form of CaGa, in space group Cmcm."]}, "run_times": {"this_property": ["The learned potential PET-OMat, relaxations of a supercell with a vacancy (47 atoms, 1 defect position): 37 s on 16 vCPUs (AMD EPYC).", "r²SCAN relaxation in a fixed cell, 2 runs (16 k-points, 4 steps): 33 s (47 atoms) and 35 s (48 atoms) on 16 vCPUs (AMD EPYC).", "r²SCAN single point, 3 runs: from 22 s (47 atoms, 16 k-points) to 3.3 min (47 atoms, 200 k-points) on 16 vCPUs (AMD EPYC), summing to 4.6 min.", "r²SCAN single point (16 atoms, 48 k-points): 11 s on 4 vCPUs (AMD EPYC).", "Together these used 1.7 vCPU-hours.", "Its runs, timed or not, include those on the perfect crystal, but not any shared ones behind its element's energy."]}}